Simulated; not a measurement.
{"formula": "NbBr3", "space_group": "P-1", "property": "effective masses", "method": {"name": "r²SCAN+rVV10 without spin–orbit coupling or phonons, as the bare bands' conductivity masses, averaged over each edge's carriers at 300 K", "program": "The DFT code and BoltzTraP2 26.3.1"}, "notes": ["A carrier's mass is the harmonic mean over directions.", "The distance to the next band is the least at one k-point, among the states within 0.1 eV of the edge.", "Coordinates of k are in the reciprocal axes of the conventional cell."], "caution": "Some of these results are doubtful; see the notes after them.", "structure": {"cell": {"a": 6.131, "b": 6.136, "c": 7.188, "alpha": 69.07, "beta": 66.68, "gamma": 64.1}, "sites": [["Nb", "2i", 0.1285, 0.1284, 0.0003], ["Br", "2i", 0.0742, 0.75, 0.2872], ["Br", "2i", 0.2411, 0.5624, 0.7796], ["Br", "2i", 0.4276, 0.1007, 0.2228]], "relaxed_in": "r²SCAN+rVV10", "starting_structure": "a calculated one from the Alexandria database"}, "values": {"electron_mass_mₑ": 5.1, "electron_masses_by_direction_mₑ": {"at 13° from [110]": 2.5, "at 19° from [1−10]": 7.7, "at 15° from the normal to the ab plane": 17}, "electron_mass_within_layers_mₑ": 3.8, "electron_density_of_states_mass_mₑ": 6.7, "effective_density_of_conduction_states_at_300_K_per_cm3": 4.3e+20, "conduction_bottom_at": "zone-boundary point k = (0.5, 0.5, 0.5)", "distance_to_the_next_conduction_band_eV": 0.23, "hole_mass_mₑ": 1.7, "hole_masses_by_direction_mₑ": {"at 2° from [1−10]": 0.72, "at 5° from [110]": 3.1, "at 4° from the normal to the ab plane": 18}, "hole_mass_within_layers_mₑ": 1.2, "hole_density_of_states_mass_mₑ": 3.5, "effective_density_of_valence_states_at_300_K_per_cm3": 1.6e+20, "valence_top_at": "near k = (0.46, 0.46, 0.63)", "distance_to_the_next_valence_band_eV": 1.09}, "ground_state": {"method": "r²SCAN+rVV10", "program": "dft", "energy_above_hull_meV_per_atom": 53, "magnetic_order": "none"}, "notes_on_the_results": {"notes": ["The valence band comes within 0.02 eV of its top at the zone-boundary point k = (0.5, 0.5, 0.5) too.", "The gap of these bands, 0.39 eV, is well under HSE06's with spin–orbit coupling, 1.13, so their edges may be other states than the real ones, or have other shapes.", "The remaining notes are on the crystal's structure and ground state.", "In r²SCAN+rVV10, a gap as narrow as this crystal's is often half the real one, or less."], "on_the_method": {"known_error": "We have no test on bands as narrow as its electrons', whose masses depend strongly on the functional, and whose real carriers often hop as small polarons."}}, "run_times": {"this_property": ["r²SCAN+rVV10 single point with band energies, 5 runs (8 atoms, 100 k-points): from 10 s (bands at 148 k-points) to 27 s (bands at 294 k-points) on 16 vCPUs (Intel Xeon), summing to 84 s.", "r²SCAN+rVV10 single point with band energies (8 atoms, 100 k-points, bands at 1 k-point): 12 s on 4 vCPUs (Intel Xeon).", "BoltzTraP2, band interpolation and Boltzmann transport (8 atoms, 3 bands, 675 irreducible k-points): 9 s on 4 vCPUs (AMD EPYC).", "Together these used 24 vCPU-minutes."]}}